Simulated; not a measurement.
{"material": "amorphous SiO₂/largely crystalline HfO₂ with an oxide layer of In", "family": "dipole layers between amorphous silica and largely crystalline hafnia", "design": {"dopant": "In", "codopant": null, "share": 50}, "added_cations_1e14_per_cm2": {"In": 7.26}, "method": "Learned potentials made this structure. NEP89 quenched the two films, and PET-MAD relaxed them, and then, with every mass set to 25 u, melted the middle of the stack at 5000 K, held it at 3200 K for 4.5 ps, cooled it to 1400 K in 9 ps and then to 100 K, and relaxed it. r²SCAN at 500 eV (PAW, Γ point, dipole correction) then relaxed it for up to 12 steps, towards 0.12 eV/Å. Atoms tagged 0 stayed where the potentials put them, and those tagged 2 moved as one body. The undoped stacks' and crystalline oxides' values were calculated beforehand in the DFT code, with the same PAW files. A threshold shift is the vacuum step of a blank, which is the same stack with a layer of HfO₂, less this stack's.", "check_against_measurements": "This method missed its check: for six elements, differences between mean shifts were 0.32 V off, where 0.25 was allowed and predicting no change gives 0.44. That supports a large change's direction, and not its size. The other quantities are unchecked. No measured shift was compared for In.", "limits": "There is no silicon channel, gate metal or fixed charge, and the layer was put at the interface by hand. The potentials have no explicit long-range electrostatics. PET-MAD's energies favour large dipoles more than r²SCAN's do, so it probably exaggerates differences between layers. The slab's free faces can set its gap. The melt's height is fixed by an assumed volume for each oxide, which the added thickness mostly repeats.", "note": "This is one small glass. Its step scatters from glass to glass by 0.6 to 1.2 V, depending on the layer, so only the mean of many is a prediction. A state's shares are as the DFT code divides it among the atoms, and another division would give other shares.", "zero_of_the_shifts": "The blank only adds HfO₂ to HfO₂, which should shift nothing, yet its vacuum step lies 0.26 ± 0.05 V from that of the stack with no layer, for an unknown cause. So the zero of these shifts is unsure by about that much, and those from the blank were mostly more negative than the measured ones. This layer's mean shift is negative from the blank and positive from the stack with no layer, so the calculation doesn't show which way it moves a threshold.", "threshold_shift_of_all_cells_V": {"mean": -0.026, "standard_error": 0.066, "cells": 124, "mean_from_the_stack_with_no_layer": 0.25}, "r2SCAN": {"vacuum_step_hafnia_less_silica_eV": -1.245, "slab_gap_eV": 3.136, "highest_filled_state_shares": {"O": 0.95, "Si": 0.0, "Hf": 0.03, "In": 0.01}, "lowest_empty_state_shares": {"O": 0.56, "Si": 0.03, "Hf": 0.05, "In": 0.36}, "threshold_shift_V": -0.577, "largest_force_left_eV_per_angstrom": 0.106, "dopants": {"In": {"effective_coordination_number": 4.68, "oxygen_bond_angstrom": 2.124, "share_of_its_oxygens_on_Si": 0.39, "share_of_its_oxygens_on_Hf": 0.68}}, "Si_O_Si_bridges": 42, "oxygens_on_one_Si": 13, "O_O_bonds": 0}, "structure_from_the_learned_potentials": {"cell_angstrom": [10.5, 10.5, 29.0], "elements": "O O Si O O O O O O Si Si Si Si O O Si O Si O O O Si Si O O Si O O Si O O O O Si O Si Si O O Si O O O O O O O O Si O O O Si O O O O Si Si Si Si O Si Si O O O O O Si O O Hf O O Hf O Hf Hf O O O Hf Hf O O Hf O Hf O Hf O O O Hf O Hf O O O O O Hf O O O O O O O O O O O O O O O O Hf O O Hf Hf O O O Hf O O Hf Hf O O O Hf O O Hf Hf O Hf Hf Hf In In O In O O O In O In O O O O O In O O In In", "tags": "11001001010010001110111011101010100111100110100101100101011000010011101021212121212121112222221211111221222211121111211111121122221122221221212211111111111111111111", "positions_angstrom": [[0.12, 2.494, 13.878], [4.672, 7.947, 9.987], [0.344, 5.976, 6.239], [9.718, 9.804, 5.427], [4.174, 2.5, 10.23], [4.152, 6.838, 7.926], [7.251, 0.693, 5.312], [8.294, 4.376, 11.558], [0.529, 8.757, 7.546], [7.168, 0.063, 11.441], [0.458, 9.596, 8.918], [3.5, 6.407, 6.499], [5.831, 10.457, 16.2], [6.832, 5.11, 6.789], [0.654, 3.058, 7.97], [5.507, 4.121, 6.657], [6.899, 10.409, 9.814], [9.469, 8.511, 11.23], [7.927, 5.585, 9.184], [6.113, 8.684, 7.931], [1.523, 2.417, 10.32], [5.199, 3.633, 9.738], [7.997, 5.845, 10.775], [4.323, 5.068, 6.042], [0.374, 8.555, 12.02], [1.638, 9.646, 11.701], [5.266, 0.096, 17.781], [5.189, 3.599, 8.165], [0.375, 2.115, 9.248], [5.562, 2.706, 5.785], [6.593, 6.456, 11.289], [8.28, 10.356, 7.515], [7.872, 1.55, 11.734], [6.818, 10.139, 8.198], [4.544, 0.043, 5.395], [0.712, 0.955, 13.847], [2.89, 1.998, 11.049], [4.84, 4.076, 14.166], [9.62, 9.11, 9.71], [5.759, 1.071, 5.949], [3.595, 9.379, 7.546], [4.198, 6.568, 12.278], [6.703, 3.142, 10.09], [9.48, 6.137, 7.168], [3.038, 0.397, 11.332], [8.721, 3.647, 7.519], [3.735, 7.748, 5.537], [1.64, 9.365, 10.039], [0.486, 8.895, 5.912], [9.431, 2.489, 9.924], [9.112, 6.917, 11.168], [1.92, 6.02, 6.716], [4.563, 8.34, 8.35], [8.177, 1.88, 18.594], [1.916, 9.595, 5.467], [4.742, 5.108, 10.224], [0.292, 7.362, 5.342], [4.99, 6.589, 10.9], [8.113, 2.856, 10.816], [8.717, 0.44, 6.043], [3.476, 9.358, 5.917], [0.119, 4.393, 5.76], [10.071, 3.192, 6.754], [9.65, 3.285, 14.92], [9.642, 1.796, 6.042], [0.574, 0.648, 8.542], [2.718, 9.095, 12.928], [0.75, 0.457, 12.322], [5.874, 10.468, 12.376], [8.234, 5.179, 7.656], [8.257, 9.404, 11.877], [5.866, 0.78, 7.545], [6.632, 5.919, 22.162], [6.533, 4.837, 16.106], [4.883, 7.032, 21.871], [6.382, 7.009, 16.199], [6.63, 4.546, 23.634], [4.979, 9.297, 19.422], [1.384, 3.255, 23.262], [6.693, 5.847, 20.055], [3.133, 4.546, 23.633], [7.006, 8.54, 19.558], [8.383, 8.506, 23.258], [1.257, 4.802, 19.47], [1.385, 9.761, 21.675], [2.596, 3.866, 15.837], [8.302, 6.948, 19.24], [4.333, 6.522, 15.642], [3.131, 5.919, 22.159], [3.132, 9.796, 23.634], [10.133, 0.672, 22.158], [10.132, 4.549, 23.634], [3.133, 2.105, 23.688], [6.633, 7.355, 23.687], [3.301, 7.123, 17.615], [1.384, 4.51, 21.678], [7.42, 3.01, 16.722], [8.0, 7.093, 17.354], [6.947, 6.83, 14.335], [2.282, 8.036, 16.052], [2.966, 8.464, 19.114], [8.381, 4.51, 21.679], [8.383, 3.255, 23.261], [10.136, 0.501, 20.032], [10.133, 2.107, 23.686], [3.132, 7.355, 23.684], [4.883, 1.784, 21.871], [10.133, 7.358, 23.686], [4.44, 10.25, 15.308], [0.086, 3.22, 19.176], [9.008, 10.21, 17.575], [8.381, 9.76, 21.674], [5.103, 7.993, 17.785], [10.028, 5.704, 20.003], [6.43, 0.449, 20.053], [3.651, 0.431, 19.916], [8.382, 7.035, 21.87], [6.783, 9.134, 15.884], [6.313, 3.192, 19.901], [8.39, 3.542, 19.704], [9.693, 8.427, 19.504], [8.15, 4.471, 18.094], [0.739, 6.298, 15.729], [6.632, 0.67, 22.161], [10.005, 7.675, 15.428], [3.083, 5.752, 20.054], [10.132, 9.798, 23.627], [1.384, 8.505, 23.258], [4.882, 9.757, 21.677], [1.384, 1.787, 21.871], [8.316, 10.14, 19.439], [4.906, 4.723, 19.635], [4.884, 4.508, 21.676], [6.633, 2.105, 23.687], [6.633, 9.796, 23.633], [4.883, 8.503, 23.26], [1.428, 0.179, 17.808], [8.382, 1.786, 21.87], [3.132, 0.67, 22.162], [4.476, 4.263, 16.193], [1.382, 7.035, 21.869], [4.976, 1.79, 19.156], [10.132, 5.921, 22.162], [4.884, 3.254, 23.26], [2.189, 10.119, 15.995], [8.92, 9.31, 15.767], [10.191, 4.752, 15.199], [1.115, 9.417, 19.533], [5.383, 2.852, 17.374], [1.454, 5.941, 17.732], [0.002, 0.006, 14.967], [3.374, 7.381, 13.927], [2.983, 2.619, 12.524], [4.065, 0.295, 13.232], [4.438, 5.453, 17.842], [1.846, 5.986, 14.048], [2.267, 0.97, 14.439], [8.052, 3.376, 14.566], [6.765, 1.226, 15.893], [10.306, 1.477, 17.976], [9.483, 2.482, 16.329], [3.585, 3.214, 19.404], [2.662, 4.094, 13.788], [6.744, 4.885, 13.866]]}, "structure_after_r2SCAN": {"cell_angstrom": [10.5, 10.5, 29.0], "elements": "O O Si O O O O O O Si Si Si Si O O Si O Si O O O Si Si O O Si O O Si O O O O Si O Si Si O O Si O O O O O O O O Si O O O Si O O O O Si Si Si Si O Si Si O O O O O Si O O Hf O O Hf O Hf Hf O O O Hf Hf O O Hf O Hf O Hf O O O Hf O Hf O O O O O Hf O O O O O O O O O O O O O O O O Hf O O Hf Hf O O O Hf O O Hf Hf O O O Hf O O Hf Hf O Hf Hf Hf In In O In O O O In O In O O O O O In O O In In", "tags": "11001001010010001110111011101010100111100110100101100101011000010011101021212121212121112222221211111221222211121111211111121122221122221221212211111111111111111111", "positions_angstrom": [[-0.095, 2.386, 13.561], [4.71, 7.917, 9.988], [0.344, 5.976, 6.239], [9.718, 9.804, 5.427], [4.224, 2.468, 10.173], [4.152, 6.838, 7.926], [7.251, 0.693, 5.312], [8.368, 4.39, 11.527], [0.529, 8.757, 7.546], [7.172, 0.072, 11.429], [0.458, 9.596, 8.918], [3.5, 6.407, 6.499], [5.864, 10.567, 15.968], [6.832, 5.11, 6.789], [0.654, 3.058, 7.97], [5.507, 4.121, 6.657], [6.917, 10.411, 9.801], [9.477, 8.537, 11.232], [7.906, 5.613, 9.168], [6.113, 8.684, 7.931], [1.54, 2.509, 10.271], [5.235, 3.613, 9.727], [8.03, 5.843, 10.752], [4.323, 5.068, 6.042], [0.404, 8.554, 11.972], [1.652, 9.662, 11.607], [5.309, 0.199, 17.552], [5.189, 3.599, 8.165], [0.383, 2.117, 9.243], [5.562, 2.706, 5.785], [6.595, 6.359, 11.333], [8.28, 10.356, 7.515], [7.881, 1.55, 11.719], [6.818, 10.139, 8.198], [4.544, 0.043, 5.395], [0.627, 0.938, 13.644], [2.902, 2.063, 10.98], [5.084, 4.194, 13.848], [9.622, 9.136, 9.712], [5.759, 1.071, 5.949], [3.595, 9.379, 7.546], [4.164, 6.502, 12.237], [6.745, 3.186, 10.092], [9.48, 6.137, 7.168], [3.015, 0.47, 11.23], [8.721, 3.647, 7.519], [3.735, 7.748, 5.537], [1.683, 9.312, 9.97], [0.486, 8.895, 5.912], [9.44, 2.484, 9.909], [9.101, 6.947, 11.143], [1.92, 6.02, 6.716], [4.563, 8.34, 8.35], [8.228, 2.023, 18.304], [1.916, 9.595, 5.467], [4.728, 5.076, 10.216], [0.292, 7.362, 5.342], [5.006, 6.55, 10.868], [8.146, 2.854, 10.819], [8.717, 0.44, 6.043], [3.476, 9.358, 5.917], [0.119, 4.393, 5.76], [10.071, 3.192, 6.754], [9.636, 3.322, 14.611], [9.642, 1.796, 6.042], [0.574, 0.648, 8.542], [2.754, 9.22, 12.815], [0.708, 0.456, 12.112], [5.844, 10.49, 12.304], [8.234, 5.179, 7.656], [8.257, 9.412, 11.875], [5.866, 0.78, 7.545], [6.716, 6.058, 21.88], [6.6, 4.974, 15.902], [4.968, 7.172, 21.589], [6.438, 7.132, 16.023], [6.715, 4.685, 23.352], [5.068, 9.421, 19.192], [1.469, 3.395, 22.98], [6.774, 5.981, 19.779], [3.218, 4.686, 23.351], [7.099, 8.66, 19.309], [8.468, 8.645, 22.976], [1.39, 4.82, 19.213], [1.47, 9.9, 21.394], [2.655, 4.4, 15.319], [8.428, 7.059, 18.986], [4.51, 6.629, 15.344], [3.216, 6.058, 21.878], [3.217, 9.935, 23.352], [10.217, 0.812, 21.876], [10.217, 4.688, 23.353], [3.218, 2.245, 23.407], [6.718, 7.495, 23.405], [3.335, 7.204, 17.527], [1.469, 4.649, 21.396], [7.447, 3.105, 16.475], [8.133, 7.317, 17.101], [7.228, 7.027, 14.224], [2.492, 8.106, 15.892], [3.029, 8.597, 18.944], [8.466, 4.65, 21.398], [8.468, 3.394, 22.98], [10.189, 0.633, 19.759], [10.218, 2.246, 23.404], [3.216, 7.494, 23.403], [4.968, 1.923, 21.59], [10.218, 7.498, 23.404], [4.464, 10.383, 15.102], [0.137, 3.306, 18.906], [9.044, 10.295, 17.302], [8.466, 9.899, 21.392], [5.164, 8.04, 17.647], [10.14, 5.799, 19.73], [6.489, 0.596, 19.774], [3.692, 0.579, 19.674], [8.467, 7.174, 21.589], [6.79, 9.228, 15.71], [6.357, 3.319, 19.575], [8.479, 3.682, 19.428], [9.785, 8.544, 19.249], [8.229, 4.648, 17.854], [0.979, 6.09, 15.408], [6.717, 0.809, 21.88], [10.344, 7.612, 15.425], [3.195, 5.936, 19.747], [10.217, 9.938, 23.346], [1.468, 8.645, 22.976], [4.967, 9.896, 21.395], [1.469, 1.926, 21.589], [8.368, 10.266, 19.164], [5.01, 4.869, 19.344], [4.968, 4.647, 21.394], [6.718, 2.245, 23.406], [6.718, 9.936, 23.351], [4.968, 8.642, 22.979], [1.471, 0.301, 17.557], [8.467, 1.926, 21.589], [3.217, 0.809, 21.88], [4.546, 4.423, 15.849], [1.467, 7.175, 21.588], [4.986, 1.927, 18.869], [10.216, 6.06, 21.88], [4.968, 3.394, 22.978], [2.037, 10.098, 15.735], [8.987, 9.062, 15.671], [10.241, 4.782, 14.696], [1.188, 9.57, 19.279], [5.358, 2.969, 17.065], [1.604, 5.885, 17.48], [-0.017, -0.084, 14.748], [3.442, 7.63, 13.863], [3.036, 2.752, 12.432], [4.046, 0.504, 13.125], [4.526, 5.547, 17.544], [1.897, 6.266, 13.63], [2.167, 1.043, 14.263], [8.029, 3.462, 14.36], [6.787, 1.344, 15.668], [10.331, 1.567, 17.685], [9.548, 2.646, 16.087], [3.598, 3.383, 19.143], [3.108, 4.634, 13.173], [6.945, 5.111, 13.658]]}, "run_times": ["melt and quench of 2 cells with the learned potential PET-MAD, 64 runs (164 atoms): 2,241 to 4,167 s each on 4 vCPUs (AMD EPYC, Intel Xeon).", "r²SCAN relaxation, 127 runs (164 atoms): 98 to 1,196 s each on 16 vCPUs (AMD EPYC, Intel Xeon).", "HSE06 single point, 4 runs (164 atoms): 420 to 508 s each on 16 vCPUs (AMD EPYC)."]}